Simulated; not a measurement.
{"formula": "K4(H6TeO6)(P4O12)·2H2O", "space_group": "C2/c", "property": "electric field gradients and quadrupole couplings", "method": {"name": "r²SCAN", "program": "dft", "known_error": "In our tests on 74 crystals, 83 quadrupole couplings of various elements lay typically 10% from the measured ones, and within 25% four times in five, though small ones can be far off."}, "notes": ["The gradients are for atoms at rest. Vzz is the tensor's principal value of largest size. A coupling is the size of eQVzz/h, for the isotope's tabulated quadrupole moment Q (Stone, IAEA, INDC(NDS)-0833, 2021). A site's number counts its element's sites in the structure's order.", "Spin–orbit coupling is left out, which can move the gradients at and beside Te. In our tests it moved some heavy elements' by next to nothing, and Bi's in Bi₂Se₃ by over half.", "Our tests had no ²H. Where water or a CH₃, NH₃ or NH₄ group turns, a measured coupling is an average, and can be far smaller.", "The remaining notes are on the crystal's structure and ground state.", "The gap in r²SCAN is typically 20 to 30% too narrow, by our tests."], "caution": "Some of these results are doubtful; see the notes after them.", "structure": {"cell": {"a": 9.714, "b": 11.409, "c": 17.082, "beta": 99.28}, "sites": [["K", "4e", 0, 0.0742, 0.25], ["K", "4e", 0, 0.7071, 0.25], ["K", "8f", 0.1706, 0.3788, 0.5689], ["H", "8f", 0.0274, 0.1576, 0.0954], ["H", "8f", 0.111, 0.3194, 0.9778], ["H", "8f", 0.1317, 0.129, 0.9265], ["H", "8f", 0.1444, 0.1188, 0.5972], ["H", "8f", 0.2205, 0.3266, 0.9226], ["P", "8f", 0.0097, 0.3548, 0.3651], ["P", "8f", 0.2042, 0.4359, 0.2636], ["Te", "4a", 0, 0, 0], ["O", "8f", 0.0354, 0.4032, 0.0626], ["O", "8f", 0.083, 0.2392, 0.3695], ["O", "8f", 0.0987, 0.1052, 0.0775], ["O", "8f", 0.1008, 0.4521, 0.3286], ["O", "8f", 0.1204, 0.0431, 0.925], ["O", "8f", 0.1235, 0.3393, 0.2045], ["O", "8f", 0.1312, 0.2904, 0.9271], ["O", "8f", 0.1306, 0.1228, 0.5383], ["O", "8f", 0.1628, 0.1198, 0.6984], ["O", "8f", 0.2074, 0.4487, 0.7238]], "relaxed_in": "r²SCAN", "starting_structure": "a measured one from the Crystallography Open Database"}, "values": {"sites": {"K1": {"Vzz_1e21_V_per_m2": -1.4, "asymmetry": 0.57, "Vzz_axis": "towards a neighbouring O", "isotope": "39K", "quadrupole_coupling_size_MHz": 2.05, "highest_NQR_line_MHz": 1.08}, "K2": {"Vzz_1e21_V_per_m2": 2.24, "asymmetry": 0.22, "Vzz_axis": "towards a neighbouring O", "isotope": "39K", "quadrupole_coupling_size_MHz": 3.26, "highest_NQR_line_MHz": 1.65}, "K3": {"Vzz_1e21_V_per_m2": 1.55, "asymmetry": 0.54, "Vzz_axis": "at 65° to its shortest bond (to O)", "isotope": "39K", "quadrupole_coupling_size_MHz": 2.27, "highest_NQR_line_MHz": 1.19}, "H1": {"Vzz_1e21_V_per_m2": 2.7, "asymmetry": 0.16, "isotope": "2H", "quadrupole_coupling_size_MHz": 0.187, "highest_NQR_line_MHz": 0.148}, "H2": {"Vzz_1e21_V_per_m2": 3.68, "asymmetry": 0.13, "isotope": "2H", "quadrupole_coupling_size_MHz": 0.254, "highest_NQR_line_MHz": 0.199}, "H3": {"Vzz_1e21_V_per_m2": 3.27, "asymmetry": 0.13, "isotope": "2H", "quadrupole_coupling_size_MHz": 0.226, "highest_NQR_line_MHz": 0.177}, "H4": {"Vzz_1e21_V_per_m2": 2.98, "asymmetry": 0.13, "isotope": "2H", "quadrupole_coupling_size_MHz": 0.206, "highest_NQR_line_MHz": 0.161}, "H5": {"Vzz_1e21_V_per_m2": 3.68, "asymmetry": 0.13, "isotope": "2H", "quadrupole_coupling_size_MHz": 0.254, "highest_NQR_line_MHz": 0.199}, "P1": {"Vzz_1e21_V_per_m2": -7.81, "asymmetry": 0.68}, "P2": {"Vzz_1e21_V_per_m2": -8.18, "asymmetry": 0.65}, "Te": {"Vzz_1e21_V_per_m2": 5.62, "asymmetry": 0.75}, "O1": {"Vzz_1e21_V_per_m2": 7.67, "asymmetry": 0.12, "isotope": "17O", "quadrupole_coupling_size_MHz": 4.75, "highest_NQR_line_MHz": 1.42}, "O2": {"Vzz_1e21_V_per_m2": 7.7, "asymmetry": 0.41, "isotope": "17O", "quadrupole_coupling_size_MHz": 4.77, "highest_NQR_line_MHz": 1.39}, "O3": {"Vzz_1e21_V_per_m2": -12.6, "asymmetry": 0.73, "isotope": "17O", "quadrupole_coupling_size_MHz": 7.82, "highest_NQR_line_MHz": 2.16}, "O4": {"Vzz_1e21_V_per_m2": 12.9, "asymmetry": 0.42, "isotope": "17O", "quadrupole_coupling_size_MHz": 7.98, "highest_NQR_line_MHz": 2.32}, "O5": {"Vzz_1e21_V_per_m2": -13.3, "asymmetry": 0.84, "isotope": "17O", "quadrupole_coupling_size_MHz": 8.21, "highest_NQR_line_MHz": 2.23}, "O6": {"Vzz_1e21_V_per_m2": 12.8, "asymmetry": 0.45, "isotope": "17O", "quadrupole_coupling_size_MHz": 7.94, "highest_NQR_line_MHz": 2.3}, "O7": {"Vzz_1e21_V_per_m2": -14.2, "asymmetry": 0.77, "isotope": "17O", "quadrupole_coupling_size_MHz": 8.76, "highest_NQR_line_MHz": 2.41}, "O8": {"Vzz_1e21_V_per_m2": -12.8, "asymmetry": 0.82, "isotope": "17O", "quadrupole_coupling_size_MHz": 7.93, "highest_NQR_line_MHz": 2.16}, "O9": {"Vzz_1e21_V_per_m2": 7.88, "asymmetry": 0.3, "isotope": "17O", "quadrupole_coupling_size_MHz": 4.88, "highest_NQR_line_MHz": 1.44}, "O10": {"Vzz_1e21_V_per_m2": 7.68, "asymmetry": 0.07, "isotope": "17O", "quadrupole_coupling_size_MHz": 4.76, "highest_NQR_line_MHz": 1.43}}}, "ground_state": {"method": "r²SCAN", "program": "dft", "energy_above_hull_meV_per_atom": 28, "magnetic_order": "none"}, "notes_on_the_results": {"notes": ["Where the asymmetry is near 1, Vzz's sign and axis say little."]}, "run_times": {"this_property": ["r²SCAN single point with electric field gradients (78 atoms, 48 k-points): 32 s on 16 vCPUs (AMD EPYC)."]}}